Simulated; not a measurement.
{"material": "amorphous SiO₂/largely crystalline HfO₂ with an oxide layer of Bi, at 3.6×10¹⁴ cations/cm²", "family": "thinner and thicker dipole layers between amorphous silica and largely crystalline hafnia", "design": {"dopant": "Bi", "codopant": null, "share": 50, "cations": 4}, "added_cations_1e14_per_cm2": {"Bi": 3.63}, "method": "Learned potentials made this structure. NEP89 quenched the two films, and PET-MAD relaxed them, and then, with every mass set to 25 u, melted the middle of the stack at 5000 K, held it at 3200 K for 4.5 ps, cooled it to 1400 K in 9 ps and then to 100 K, and relaxed it. r²SCAN at 500 eV (PAW, Γ point, dipole correction) then relaxed it for up to 12 steps, towards 0.12 eV/Å. Atoms tagged 0 stayed where the potentials put them, and those tagged 2 moved as one body. The undoped stacks' and crystalline oxides' values were calculated beforehand in the DFT code, with the same PAW files. A threshold shift is the vacuum step of a blank, which is the same stack with a layer of HfO₂, less this stack's. The blank's layer has as many cations as this one. What HSE06 adds to the blank is taken from a blank with eight. No cell was tested for whether bonds still join the silica to the hafnia.", "check_against_measurements": "At this dose the method failed its check. With La, Al and Y, mean shifts from the blank were 0.165 V off, where predicting no shift gives 0.166, though the three came out in the measured order. From the stack with no layer, which wasn't the check's zero, they were 0.05 V off. The measured values were interpolated or scaled from other doses, and the other elements and quantities are unchecked at this one. No measured shift was compared for Bi.", "limits": "There is no silicon channel, gate metal or fixed charge, and the layer was put at the interface by hand. The potentials have no explicit long-range electrostatics. PET-MAD's energies favour large dipoles more than r²SCAN's do, so it probably exaggerates differences between layers. The slab's free faces can set its gap. The melt's height is fixed by an assumed volume for each oxide, which the added thickness mostly repeats.", "note": "This is one small glass. Its step scatters from glass to glass by 0.6 to 1.2 V, depending on the layer, so only the mean of many is a prediction. A state's shares are as the DFT code divides it among the atoms, and another division would give other shares.", "zero_of_the_shifts": "The blank only adds HfO₂ to HfO₂, which should shift nothing, yet its vacuum step lies 0.21 ± 0.05 V from that of the stack with no layer, for an unknown cause. So the zero of these shifts is unsure by about that much, and those from the blank were mostly more negative than the measured ones.", "threshold_shift_of_all_cells_V": {"mean": -0.483, "standard_error": 0.069, "cells": 128, "mean_from_the_stack_with_no_layer": -0.269}, "r2SCAN": {"vacuum_step_hafnia_less_silica_eV": -1.363, "slab_gap_eV": 3.415, "highest_filled_state_shares": {"Si": 0.0, "O": 0.9, "Hf": 0.03, "Bi": 0.06}, "lowest_empty_state_shares": {"Si": 0.02, "O": 0.43, "Hf": 0.06, "Bi": 0.49}, "threshold_shift_V": -0.182, "largest_force_left_eV_per_angstrom": 0.069, "dopants": {"Bi": {"effective_coordination_number": 2.95, "oxygen_bond_angstrom": 2.124, "share_of_its_oxygens_on_Si": 0.45, "share_of_its_oxygens_on_Hf": 0.64}}, "Si_O_Si_bridges": 45, "oxygens_on_one_Si": 6, "O_O_bonds": 0}, "structure_from_the_learned_potentials": {"cell_angstrom": [10.5, 10.5, 28.0], "elements": "Si O Si Si Si O O O O Si O O Si O O O O O Si O O Si O O Si Si O Si O Si O O O O Si O O Si O Si O O O Si Si O Si Si Si O Si O O O Si O O O O O O O O Si O O O O O Si O O O Hf Hf Hf Hf Hf Hf O Hf O Hf O O O O O Hf Hf O O O O Hf O O O Hf O O O O O Hf O O O O Hf Hf Hf Hf O O O O O O O O Hf O Hf O O O Hf O O O O Hf O O O O Hf O Hf O O Hf O O Bi O O O Bi O Bi Bi O", "tags": "1111011000111011111000110010011000100100011110010011110001100100001101111212212111112121222112222111121212112122121122111121122111221122222212221111111111", "positions_angstrom": [[8.099, 8.914, 11.799], [9.127, 10.156, 11.99], [7.689, 7.31, 14.541], [2.265, 7.258, 9.398], [8.864, 7.868, 6.291], [10.155, 2.085, 11.801], [1.619, 5.946, 10.131], [5.533, 2.681, 6.629], [7.373, 4.471, 5.989], [2.384, 2.802, 8.844], [4.404, 7.958, 11.809], [9.249, 3.967, 10.252], [4.905, 4.704, 11.697], [10.433, 10.126, 8.52], [4.396, 9.834, 10.111], [8.782, 1.151, 9.768], [8.582, 8.157, 10.441], [3.254, 1.7, 9.649], [7.668, 7.463, 9.283], [9.747, 3.645, 5.34], [7.304, 3.575, 8.433], [9.928, 2.061, 5.72], [5.548, 5.678, 12.79], [7.994, 8.01, 13.109], [4.35, 5.27, 8.749], [6.373, 3.944, 7.139], [2.232, 8.398, 10.533], [0.784, 9.171, 7.507], [3.167, 4.187, 8.629], [1.931, 5.479, 11.66], [0.702, 4.468, 12.023], [6.188, 0.344, 5.61], [8.029, 0.079, 7.455], [1.421, 7.861, 8.193], [0.076, 3.397, 10.951], [2.064, 2.247, 7.381], [4.922, 0.519, 7.963], [5.96, 1.74, 11.856], [10.311, 8.581, 6.37], [8.949, 4.845, 6.122], [3.718, 6.763, 8.828], [2.397, 9.438, 12.982], [8.642, 7.999, 15.608], [8.491, 4.546, 8.97], [4.58, 0.794, 9.494], [1.906, 10.106, 6.824], [2.13, 1.106, 6.248], [8.89, 1.149, 11.395], [5.07, 1.144, 6.462], [5.334, 5.141, 7.48], [5.371, 8.748, 10.772], [6.603, 9.481, 11.533], [5.778, 1.544, 10.254], [7.795, 5.886, 9.483], [7.746, 10.481, 5.85], [3.649, 1.097, 5.664], [9.071, 6.394, 5.616], [5.175, 4.997, 10.131], [5.483, 3.27, 12.191], [9.815, 1.931, 7.349], [0.899, 1.515, 5.249], [4.998, 0.829, 12.762], [9.45, 4.824, 7.678], [9.256, 0.728, 8.288], [8.181, 7.773, 7.776], [7.981, 8.925, 5.41], [3.272, 4.592, 11.829], [7.562, 1.726, 12.1], [8.751, 1.072, 5.132], [2.798, 8.218, 12.053], [6.126, 7.876, 9.607], [1.096, 3.04, 9.768], [6.837, 8.625, 17.745], [7.111, 9.144, 22.438], [5.446, 7.261, 17.25], [8.861, 6.56, 21.339], [5.358, 1.308, 21.337], [3.566, 4.805, 18.649], [5.358, 6.557, 21.341], [8.046, 5.71, 14.324], [7.078, 4.798, 18.721], [0.164, 8.635, 17.318], [8.725, 2.295, 17.257], [1.517, 3.486, 15.587], [1.857, 10.438, 22.808], [5.327, 3.692, 18.989], [0.114, 5.151, 20.86], [1.85, 6.26, 19.156], [0.11, 9.146, 22.439], [1.858, 6.558, 21.344], [0.106, 10.4, 20.855], [1.856, 1.083, 19.164], [0.078, 1.185, 17.201], [3.607, 10.395, 20.853], [0.11, 3.894, 22.441], [7.11, 2.421, 21.049], [1.857, 2.744, 22.865], [5.381, 6.273, 19.108], [8.853, 7.609, 17.572], [1.872, 9.083, 18.984], [8.888, 6.3, 19.229], [8.861, 7.995, 22.866], [2.238, 8.216, 15.629], [5.358, 10.436, 22.81], [7.256, 10.298, 18.761], [0.11, 7.676, 21.049], [6.102, 7.197, 15.122], [5.128, 2.308, 15.275], [8.857, 10.437, 22.814], [3.505, 10.307, 18.799], [8.86, 1.308, 21.339], [3.61, 9.144, 22.437], [0.141, 10.226, 18.697], [1.859, 7.998, 22.868], [1.619, 3.728, 18.512], [7.175, 0.952, 17.122], [7.111, 10.394, 20.854], [3.608, 7.67, 21.052], [5.398, 0.792, 19.145], [8.924, 9.098, 18.989], [7.206, 6.114, 17.228], [5.326, 2.252, 17.314], [0.109, 2.428, 21.046], [1.963, 2.216, 17.045], [8.988, 3.761, 18.655], [7.11, 7.671, 21.05], [8.856, 5.186, 22.811], [2.091, 7.678, 17.51], [8.855, 1.098, 19.178], [10.456, 5.983, 17.029], [5.359, 2.744, 22.863], [3.606, 5.143, 20.857], [0.11, 4.992, 18.79], [3.63, 6.172, 17.136], [7.107, 5.145, 20.855], [3.608, 2.421, 21.05], [5.357, 5.186, 22.813], [3.608, 3.893, 22.441], [8.861, 2.745, 22.867], [1.856, 1.31, 21.335], [3.628, 0.972, 17.234], [5.36, 7.995, 22.864], [7.11, 3.892, 22.439], [1.859, 5.187, 22.82], [4.03, 8.64, 17.789], [1.106, 9.61, 14.654], [9.247, 3.286, 15.657], [6.968, 3.477, 17.127], [2.096, 6.802, 12.585], [10.494, 4.796, 15.076], [2.192, 0.845, 15.172], [3.584, 1.97, 13.928], [6.138, 4.925, 14.688], [3.681, 3.453, 17.17]]}, "structure_after_r2SCAN": {"cell_angstrom": [10.5, 10.5, 28.0], "elements": "Si O Si Si Si O O O O Si O O Si O O O O O Si O O Si O O Si Si O Si O Si O O O O Si O O Si O Si O O O Si Si O Si Si Si O Si O O O Si O O O O O O O O Si O O O O O Si O O O Hf Hf Hf Hf Hf Hf O Hf O Hf O O O O O Hf Hf O O O O Hf O O O Hf O O O O O Hf O O O O Hf Hf Hf Hf O O O O O O O O Hf O Hf O O O Hf O O O O Hf O O O O Hf O Hf O O Hf O O Bi O O O Bi O Bi Bi O", "tags": "1111011000111011111000110010011000100100011110010011110001100100001101111212212111112121222112222111121212112122121122111121122111221122222212221111111111", "positions_angstrom": [[8.22, 8.91, 11.791], [9.211, 10.181, 11.953], [8.114, 7.276, 14.525], [2.282, 7.277, 9.396], [8.864, 7.868, 6.291], [10.218, 2.105, 11.79], [1.643, 5.969, 10.139], [5.533, 2.681, 6.629], [7.373, 4.471, 5.989], [2.384, 2.802, 8.844], [4.448, 7.916, 11.785], [9.27, 3.997, 10.261], [4.98, 4.756, 11.69], [10.433, 10.126, 8.52], [4.475, 9.871, 10.181], [8.801, 1.18, 9.758], [8.645, 8.162, 10.41], [3.277, 1.71, 9.651], [7.695, 7.469, 9.286], [9.747, 3.645, 5.34], [7.304, 3.575, 8.433], [9.928, 2.061, 5.72], [5.71, 5.704, 12.76], [8.299, 7.998, 13.091], [4.35, 5.27, 8.749], [6.373, 3.944, 7.139], [2.279, 8.424, 10.524], [0.784, 9.171, 7.507], [3.167, 4.187, 8.629], [1.98, 5.515, 11.662], [0.77, 4.479, 12.022], [6.188, 0.344, 5.61], [8.029, 0.079, 7.455], [1.421, 7.861, 8.193], [0.106, 3.429, 10.951], [2.064, 2.247, 7.381], [4.922, 0.519, 7.963], [6.05, 1.782, 11.807], [10.311, 8.581, 6.37], [8.949, 4.845, 6.122], [3.718, 6.763, 8.828], [2.516, 9.48, 12.959], [9.172, 7.916, 15.532], [8.493, 4.549, 8.974], [4.61, 0.809, 9.501], [1.906, 10.106, 6.824], [2.13, 1.106, 6.248], [8.96, 1.169, 11.378], [5.07, 1.144, 6.462], [5.334, 5.141, 7.48], [5.442, 8.752, 10.809], [6.687, 9.412, 11.616], [5.838, 1.563, 10.214], [7.795, 5.89, 9.485], [7.746, 10.481, 5.85], [3.649, 1.097, 5.664], [9.071, 6.394, 5.616], [5.202, 5.025, 10.116], [5.551, 3.303, 12.127], [9.815, 1.931, 7.349], [0.899, 1.515, 5.249], [5.134, 0.871, 12.756], [9.45, 4.824, 7.678], [9.256, 0.728, 8.288], [8.181, 7.773, 7.776], [7.981, 8.925, 5.41], [3.348, 4.674, 11.862], [7.641, 1.77, 12.073], [8.751, 1.072, 5.132], [2.854, 8.238, 12.042], [6.166, 7.914, 9.605], [1.094, 3.054, 9.748], [7.388, 8.726, 17.701], [7.673, 9.222, 22.419], [5.984, 7.36, 17.244], [9.423, 6.638, 21.32], [5.921, 1.386, 21.318], [4.121, 4.896, 18.637], [5.921, 6.635, 21.322], [8.343, 5.666, 14.26], [7.628, 4.879, 18.702], [0.676, 8.762, 17.26], [9.264, 2.392, 17.245], [2.056, 3.613, 15.635], [2.42, 10.517, 22.789], [5.882, 3.777, 18.969], [0.676, 5.229, 20.841], [2.406, 6.357, 19.14], [0.672, 9.224, 22.42], [2.421, 6.636, 21.325], [0.668, 10.478, 20.836], [2.42, 1.168, 19.138], [0.607, 1.285, 17.214], [4.17, 10.474, 20.834], [0.672, 3.972, 22.422], [7.673, 2.499, 21.03], [2.419, 2.823, 22.846], [5.926, 6.361, 19.099], [9.374, 7.692, 17.543], [2.406, 9.174, 18.922], [9.465, 6.409, 19.203], [9.423, 8.073, 22.847], [2.687, 8.257, 15.573], [5.921, 10.514, 22.791], [7.803, 10.392, 18.738], [0.673, 7.755, 21.03], [6.547, 7.267, 15.15], [5.619, 2.432, 15.228], [9.42, 10.515, 22.795], [4.06, 10.382, 18.773], [9.423, 1.387, 21.32], [4.172, 9.222, 22.418], [0.675, 10.311, 18.681], [2.422, 8.076, 22.849], [2.164, 3.818, 18.525], [7.728, 1.04, 17.097], [7.674, 10.472, 20.834], [4.171, 7.748, 21.033], [5.949, 0.873, 19.122], [9.464, 9.188, 18.963], [7.756, 6.212, 17.24], [5.871, 2.34, 17.28], [0.671, 2.506, 21.027], [2.494, 2.287, 17.077], [9.547, 3.868, 18.62], [7.673, 7.749, 21.031], [9.419, 5.264, 22.792], [2.622, 7.749, 17.464], [9.391, 1.192, 19.165], [11.052, 6.088, 17.014], [5.922, 2.822, 22.844], [4.168, 5.222, 20.838], [0.67, 5.091, 18.781], [4.18, 6.249, 17.111], [7.669, 5.223, 20.836], [4.171, 2.499, 21.031], [5.92, 5.264, 22.794], [4.17, 3.971, 22.422], [9.423, 2.823, 22.848], [2.419, 1.388, 21.316], [4.178, 1.05, 17.209], [5.922, 8.074, 22.845], [7.672, 3.97, 22.42], [2.422, 5.266, 22.801], [4.559, 8.725, 17.744], [1.456, 9.693, 14.773], [9.818, 3.353, 15.648], [7.506, 3.571, 17.098], [2.114, 6.843, 12.587], [11.023, 4.886, 15.08], [2.624, 0.913, 15.237], [3.931, 2.113, 14.007], [6.38, 5.001, 14.641], [4.218, 3.533, 17.177]]}, "run_times": ["melt and quench of 2 cells with the learned potential PET-MAD, 64 runs (154 atoms): 1,754 to 5,091 s each on 4 vCPUs (AMD EPYC, Intel Xeon).", "r²SCAN relaxation, 128 runs (154 atoms): 95 to 1,143 s each on 16 vCPUs (AMD EPYC, Intel Xeon).", "HSE06 single point, 4 runs (154 atoms): 344 to 1,081 s each on 16 vCPUs (AMD EPYC, Intel Xeon)."]}